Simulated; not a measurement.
{"formula": "PrYbS3", "space_group": "Cmcm", "property": "electric field gradients and quadrupole couplings", "method": {"name": "r²SCAN", "program": "our DFT code", "known_error": "In our tests on 74 crystals, none a known magnet or with a U, 83 quadrupole couplings lay typically 10% from the measured ones, but small ones can be far off, and in four salts with nearly degenerate d orbitals Fe's Mössbauer splittings were mostly 1.6 to 3 times too large."}, "notes": ["The gradients are for atoms at rest. Vzz is the tensor's principal value of largest size. A coupling is the size of eQVzz/h, for the isotope's tabulated quadrupole moment Q (Stone, IAEA, INDC(NDS)-0833, 2021). A site's number counts its element's sites in the structure's order.", "Spin–orbit coupling is left out, which can move the gradients at and beside Yb. In our tests it moved some heavy elements' by next to nothing, and Bi's in Bi₂Se₃ by over half.", "In our tests on five metals of lanthanides with 4f in the core, each relaxed in both codes, our DFT code's and VASP's gradients at atoms other than the lanthanide and Pt differed by up to a quarter, and small ones and their asymmetries by more.", "Any hyperfine field from the 4f moments of Pr is left out.", "The remaining notes are on the crystal's structure and ground state.", "Pr is calculated as trivalent, with its 4f electrons held in the core, so their moment and levels are left out. Its PAW file is pslibrary's, regenerated with an added f projector that was set by agreement with VASP.", "r²SCAN binds trivalent Yb too weakly, by about 0.6 eV for each Yb atom beyond its usual error, and divalent YbCl₂ by 0.4, in our tests against measurement. It also puts Yb's filled 4f levels too high, which narrows the gap of a compound of divalent Yb or closes it.", "r²SCAN can give a metal moments that are too large, or that the real one lacks, and can choose the wrong order."], "caution": "The crystal's structure or ground state is in some doubt; see the notes after the results.", "structure": {"cell": {"a": 3.918, "b": 12.61, "c": 9.549}, "sites": [["Pr", "4c", 0, 0.2531, 0.25], ["Yb", "4a", 0, 0, 0], ["S", "4c", 0, 0.915, 0.25], ["S", "8f", 0, 0.3574, 0.5644]], "relaxed_in": "r²SCAN", "starting_structure": "a calculated one from the Materials Project"}, "values": {"sites": {"Pr": {"Vzz_1e21_V_per_m2": null}, "Yb": {"Vzz_1e21_V_per_m2": null}, "S1": {"Vzz_1e21_V_per_m2": 2.12, "asymmetry": 0.63, "Vzz_axis": "along b", "isotope": "33S", "quadrupole_coupling_size_MHz": 3.56, "highest_NQR_line_MHz": 1.89}, "S2": {"Vzz_1e21_V_per_m2": 0.41, "asymmetry": 0.49, "isotope": "33S", "quadrupole_coupling_size_MHz": 0.685, "highest_NQR_line_MHz": 0.356}}}, "ground_state": {"method": "r²SCAN", "program": "our DFT code", "energy_above_hull_meV_per_atom": 12, "magnetic_order_without_the_4f_moments_of_Pr": "antiferromagnetic"}, "notes_on_the_results": {"notes": ["In 10²¹ V/m², Vzz comes out as −7.75 (asymmetry 0.61) at Pr. That isn't given as a value, since the 4f electrons are frozen as a round shell, which leaves out their own gradient.", "In 10²¹ V/m², Vzz comes out as +4.55 (asymmetry 0.06) at Yb. That isn't given as a value, since the f shell may be partly filled, and this calculation can't be relied on for which of its orbitals are filled.", "By Löwdin's projections, S1's p orbital along the axis of Vzz holds 1.53 electrons, and the two across it 1.59 each on average; S2's p orbital along the axis of Vzz holds 1.57 electrons, and the two across it 1.58 each on average. These counts move charge from anions to cations, so they compare only between sites with like neighbours, and to about 0.03 electron. So small an imbalance says little about the gradient.", "The gradients are those of the magnetic state, whose order, uneven filling of the orbitals or slight distortion can give a site a gradient or an asymmetry that the structure's symmetry forbids. Where it makes a site's atoms differ, the largest is given. Vzz runs from +2.04 to +2.12 at S1. An NQR line leaves out the hyperfine field of that order, which would split it.", "The remaining notes are on the crystal's structure and ground state.", "Two compounds that might be among its lowest competing phases, Pr₄Yb₁₁S₂₂ (structure by analogy, space group C2/m, with 37 atoms in its primitive cell) and Yb₈S₁₁ (structure by analogy, space group Cmcm, with 38 atoms in its primitive cell), went uncalculated, so the energy above the hull may be too low.", "One structure of this formula that might lie lower, PrYbS₃ (structure by analogy, space group P2_1/m, with 40 atoms in its primitive cell), went uncalculated, so the energy above the hull may be too low.", "With an open 4f shell on Yb, the crystal may really have a gap: in our tests r²SCAN left none in NaYbS₂, to which HSE06 gave 2.2 eV."]}, "run_times": {"this_property": ["Our DFT code, r²SCAN single point with electric field gradients, 2 runs (20 atoms, spin-polarised): 13 min (240 k-points) and 14 min (432 k-points) on 16 vCPUs (AMD EPYC).", "Our DFT code, r²SCAN single point with electric field gradients, with its SCF unconverged (20 atoms, 240 k-points, spin-polarised): 11 min on 16 vCPUs (AMD EPYC).", "Our DFT code, r²SCAN single point (20 atoms, 320 k-points, spin-polarised): 22 min on 16 vCPUs (Intel Xeon).", "Together these used 16 vCPU-hours."]}}